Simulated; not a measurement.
{"formula": "GeSi2As3", "space_group": "C2/m", "property": "lattice thermal conductivity", "of": {"temperature_K": 300}, "method": {"name": "the phonons' Boltzmann equation with three-phonon, four-phonon and isotope scattering, and wave-like tunnelling between branches, on forces from r²SCAN+rVV10", "program": "The DFT code, phono3py 4.13 and FourPhonon 1.3, with our own scripts for the force constants", "known_error": "In our test of r²SCAN+rVV10 near 300 K on 14 crystals of layers or chains, and none of molecules, it was typically a factor of 1.4 from the measured value, and mostly too high."}, "notes": ["Ge and Si are ordered here on sites with like surroundings, over which a real sample may mix them at random. The conductivity is the ordered model's. Scattering by disorder is left out, so the disordered alloy's may be several times lower, above all where it mixes unlike masses.", "The conductivity is a mean over directions, for the perfect lattice as it is at 0 K, whether or not that survives to this temperature.", "The force constants were fitted to the forces in 118 randomly displaced supercells, with Born charges found by perturbation theory with r²SCAN.", "Across weak bonds the value is the least sure: in three layered crystals, other random supercells moved it by 11 to 24%, and the ratio of the best direction to the worst by up to 37%.", "The strongest bonds set the cubic forces' share, which says little of a loosely held atom.", "The carriers' medians are weighted by the heat that each mode carries, and that of the free path needn't be the product of the other two. These medians follow whichever modes still carry the heat, so more scattering can raise them.", "The carriers' speed along a direction is only its part that way, and the figures that name no direction are of the mean.", "Branches are counted from the lowest at each wavevector.", "The phonons' mesh has 714 wavevectors, and a listed mode's share of the heat is that of all its equivalent wavevectors together. The modes nearest Γ also stand for the longer waves that the mesh misses, so their shares, and those of the lowest frequencies, depend on the mesh.", "The grains' walls are taken to scatter every phonon. The values by axis within one grain include tunnelling.", "An element's sites are numbered in the order in which the structure lists them.", "Wavevectors q are in the reciprocal axes of the conventional cell."], "caution": "The crystal's structure or ground state is in some doubt; see the notes after the results.", "structure": {"cell": {"a": 16.132, "b": 3.707, "c": 9.63, "beta": 105.05}, "sites": [["Ge", "4i", 0.0682, 0, 0.0923], ["Si", "4i", 0.262, 0, 0.7066], ["Si", "4i", 0.3683, 0, 0.582], ["As", "4i", 0.0388, 0, 0.3325], ["As", "4i", 0.3344, 0, 0.3269], ["As", "4i", 0.3426, 0, 0.9507]], "relaxed_in": "r²SCAN+rVV10", "starting_structure": "a calculated one from the Open Quantum Materials Database"}, "values": {"conductivity_W_per_m_K": 21, "conductivity_by_axis_W_per_m_K": {"a": 6.3, "b": 43, "c": 8.4}, "principal_conductivities_W_per_m_K": [2.1, 16, 43], "isotopically_pure_conductivity_W_per_m_K": 21, "conductivity_in_100_nm_grains_W_per_m_K": 8.7, "conductivity_by_axis_within_one_100_nm_grain_W_per_m_K": {"a": 2.5, "b": 19, "c": 3.7}, "frequency_below_which_heat_is_carried_in_100_nm_grains_cm-1": {"50%": 80, "90%": 134}, "percent_of_heat_by_the_lowest_three_branches_in_100_nm_grains": 40, "lattice_thermal_diffusivity_mm2_per_s": 13, "isochoric_heat_capacity_MJ_per_m3_K": 1.58, "heat_carriers": {"median_free_path_nm": 120, "median_speed_km_per_s": 2.3, "median_lifetime_ps": 42, "percent_of_heat_capacity_that_carries_half_the_heat": 2.1}, "heat_carriers_along_the_best_direction": {"median_speed_km_per_s": 2.2, "median_lifetime_ps": 40, "percent_of_heat_capacity_that_carries_half_the_heat": 2.0}, "heat_carriers_along_the_worst_direction": {"median_speed_km_per_s": 0.84, "median_lifetime_ps": 77, "percent_of_heat_capacity_that_carries_half_the_heat": 0.34}, "frequency_below_which_heat_is_carried_cm-1": {"50%": 58, "90%": 118}, "percent_of_heat_by_frequency_cm-1": {"0 to 20": 6, "20 to 40": 29, "40 to 60": 17, "60 to 80": 16, "80 to 100": 11, "100 to 120": 12, "120 to 140": 5, "over 140": 5}, "percent_of_heat_by_branch": {"1": 11, "2": 21, "3": 26, "4": 10, "5": 6, "6": 4, "7 to 36": 22}, "modes_that_carry_the_most_heat": [{"branch": 3, "at": "q = (0, 1/17, 1/7)", "equivalent_wavevectors": 4, "frequency_cm-1": 35, "speed_km_per_s": 5.1, "lifetime_ps": 220, "percent_of_heat": 3.8}, {"branch": 3, "at": "q = (0, 1/17, 0)", "equivalent_wavevectors": 2, "frequency_cm-1": 30, "speed_km_per_s": 5.5, "lifetime_ps": 280, "percent_of_heat": 3.1}, {"branch": 3, "at": "q = (1/3, 0, 0)", "equivalent_wavevectors": 2, "frequency_cm-1": 27, "speed_km_per_s": 4.2, "lifetime_ps": 240, "percent_of_heat": 2.2}, {"branch": 3, "at": "q = (1/3, 1/17, −1/7)", "equivalent_wavevectors": 4, "frequency_cm-1": 34, "speed_km_per_s": 4.9, "lifetime_ps": 110, "percent_of_heat": 2.0}, {"branch": 3, "at": "q = (1/3, 1/17, 0)", "equivalent_wavevectors": 4, "frequency_cm-1": 41, "speed_km_per_s": 4.8, "lifetime_ps": 95, "percent_of_heat": 1.7}, {"branch": 2, "at": "q = (0, 0, 1/7)", "equivalent_wavevectors": 2, "frequency_cm-1": 12, "speed_km_per_s": 2.8, "lifetime_ps": 550, "percent_of_heat": 1.6}, {"branch": 3, "at": "q = (0, 0, 1/7)", "equivalent_wavevectors": 2, "frequency_cm-1": 24, "speed_km_per_s": 4.8, "lifetime_ps": 180, "percent_of_heat": 1.5}, {"branch": 2, "at": "q = (0, 1/17, 1/7)", "equivalent_wavevectors": 4, "frequency_cm-1": 24, "speed_km_per_s": 3.2, "lifetime_ps": 130, "percent_of_heat": 0.9}], "heat_capacity_weighted_anharmonic_linewidth_percent_of_frequency": 0.39, "cubic_forces_at_classical_thermal_displacements_percent_of_harmonic": 14, "four_phonon_percent_of_heat_carrying_phonons_scattering": 6, "tunnelling_percent_of_conductivity": 0}, "ground_state": {"method": "r²SCAN+rVV10", "program": "dft", "energy_above_hull_meV_per_atom": 0, "magnetic_order": "none"}, "notes_on_the_results": {"notes": ["The direction of the lowest principal value lies 33° from a.", "The conductivity would be 8% higher without four-phonon scattering, and 13% lower in the relaxation-time approximation.", "Our own correction for the longest sound waves, which phono3py's mesh samples poorly, gives 9% of the conductivity.", "By the fitted force constants, the lowest optical mode at Γ is 63 cm⁻¹, with 68% of its kinetic energy on As (29% on As1 and 22% on As3), 19% on Ge and 13% on Si; and the lowest mode of the waves that double the cell, at q = (0, 0, 1/2), is 20 cm⁻¹, with 63% of its kinetic energy on As (33% on As3 and 19% on As1) and 32% on Ge. Under 40 cm⁻¹ the fit can be off by tens of cm⁻¹, and can hide a weak instability. A mode can be low because its atoms are heavy, so these shares needn't show which atom is held most loosely.", "A separate calculation of its harmonic spectrum, by frozen waves, found no imaginary mode at its own wavevectors.", "The remaining notes are on the crystal's structure and ground state.", "At its size, the gap in r²SCAN+rVV10 is typically 20 to 40% too narrow, by our tests, and can be under half the real one."]}, "run_times": {"this_property": ["Drawing of randomly displaced supercells: 2 s on 4 vCPUs (AMD EPYC).", "r²SCAN+rVV10 single point, 122 runs: from 6 s (36 atoms, 2×2×2 k-mesh) to 30 s (60 atoms, 18 k-points) on 16 vCPUs (AMD EPYC), summing to 26 min.", "r²SCAN DFPT permittivity and Born charges with their ground state (12 atoms, 96 k-points, further k-points of its own for the field's response): 91 s on 16 vCPUs (AMD EPYC).", "phono3py and FourPhonon, phonon Boltzmann transport with three-phonon scattering and randomly sampled four-phonon processes, after a fit of force constants to given forces (12 atoms, 714 three-phonon q-points): 5.5 min on 16 vCPUs (AMD EPYC).", "Together these used 8.8 vCPU-hours."]}}